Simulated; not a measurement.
{"formula": "CoPd2", "space_group": "Pnma", "property": "electric field gradients and quadrupole couplings", "method": {"name": "r²SCAN", "program": "our DFT code", "known_error": "In our tests on 74 crystals, none a known magnet or with a U, 83 quadrupole couplings lay typically 10% from the measured ones, but small ones can be far off, and in four salts with nearly degenerate d orbitals Fe's Mössbauer splittings were mostly 1.6 to 3 times too large."}, "notes": ["The gradients are for atoms at rest. Vzz is the tensor's principal value of largest size. A coupling is the size of eQVzz/h, for the isotope's tabulated quadrupole moment Q (Stone, IAEA, INDC(NDS)-0833, 2021). A site's number counts its element's sites in the structure's order.", "The gradients are those of the magnetic state, whose order, uneven filling of the orbitals or slight distortion can give a site a gradient or an asymmetry that the structure's symmetry forbids. Where it makes a site's atoms differ, the largest is given. An NQR line leaves out the hyperfine field of that order, which would split it.", "The remaining notes are on the crystal's structure and ground state.", "r²SCAN puts the magnetic metals Cr, Fe and Co too low in energy beside many of their compounds, so one that has been made can seem unstable, most of all where that element is among its competing phases.", "r²SCAN can give a metal moments that are too large, or that the real one lacks, and can choose the wrong order."], "caution": "Some of these results are doubtful; see the notes after them.", "values": {"sites": {"Co": {"Vzz_1e21_V_per_m2": 3.57, "asymmetry": 0.44, "Vzz_axis": "along b", "isotope": "59Co", "quadrupole_coupling_size_MHz": 36.3, "highest_NQR_line_MHz": 7.62}, "Pd1": {"Vzz_1e21_V_per_m2": -3.36, "asymmetry": 0.68, "isotope": "105Pd", "quadrupole_coupling_size_MHz": 53.5, "highest_NQR_line_MHz": 14.9}, "Pd2": {"Vzz_1e21_V_per_m2": 2.61, "asymmetry": 0.32, "isotope": "105Pd", "quadrupole_coupling_size_MHz": 41.6, "highest_NQR_line_MHz": 12.2}}}, "structure": {"cell": {"a": 5.457, "b": 3.774, "c": 8.128}, "sites": [["Co", "4c", 0.1279, 0.25, 0.0843], ["Pd", "4c", 0.1039, 0.25, 0.7591], ["Pd", "4c", 0.1396, 0.25, 0.4218]], "relaxed_in": "r²SCAN", "starting_structure": "a calculated one from the Alexandria database"}, "ground_state": {"method": "r²SCAN", "program": "our DFT code", "energy_above_hull_meV_per_atom": 33, "magnetic_order": "ferromagnetic"}, "notes_on_the_results": {"notes": ["By Löwdin's projections, Co's d orbitals hold 7.55 electrons, and dxy + dx²−y² − (dxz + dyz)/2 − dz² is +0.13, with z along the axis of Vzz. These counts move charge from anions to cations, so they compare only between sites with like neighbours, and to about 0.03 electron. A positive imbalance makes Vzz more positive, but uneven p orbitals, which aren't counted, often outweigh it.", "The gradient at Pd1 and Pd2 is what is left of large parts that cancel. In our repeats of gradients over 0.3 × 10²¹ V/m² that passed our other checks, our DFT code's and VASP's sizes differed by over a quarter at 3 of 36 sites of Pd and 12 of 55 of Pt.", "At Pd1 and Pd2, a coarser mesh of k-points may change the gradient by up to a quarter, or by 0.04 × 10²¹ V/m² where it is small.", "The remaining notes are on the crystal's structure and ground state.", "The crystal lies 33 meV per atom above another structure of this formula, one from Alexandria in space group I4/mmm."]}, "run_times": {"this_property": ["Our DFT code, r²SCAN single point with electric field gradients, with its SCF unconverged, 2 runs (12 atoms, 1,056 k-points, spin-polarised): 5.3 to 8.2 min each on 16 vCPUs.", "Our DFT code, r²SCAN single point with electric field gradients, 2 runs (12 atoms, spin-polarised): 9.1 min (528 k-points) and 12 min (1,056 k-points) on 32 vCPUs (Intel Xeon).", "Our DFT code, r²SCAN single point (12 atoms, 528 k-points, spin-polarised): 2.6 min on 32 vCPUs (AMD EPYC).", "Together these used 16 vCPU-hours."]}}